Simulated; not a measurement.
{"formula": "CdSiAsP", "space_group": "I2_12_12_1", "property": "dielectric response", "method": {"name": "r²SCAN perturbation theory, at 0 K", "program": "dft", "known_error": "In our tests against measurements, in r²SCAN, electronic permittivities of main-group and closed-shell compounds were typically 4% too high (65 crystals), and static ones under 20 were 4% off (85, mostly measured at room temperature)."}, "notes": ["In our tests on crystals that have gaps under 1.5 eV and no Pb or Bi, the electronic permittivity was up to 40% off.", "The indices and the reflectance, at normal incidence, hold well below the gap and above the vibrations, and the polarisability is by Clausius and Mossotti's relation. A single permittivity is a mean over directions, and the single index and the reflectance follow from the mean electronic permittivity. The principal indices are listed lowest first, and the birefringence is their spread.", "Tensors have x along a and y in the plane of a and b, and a Born tensor is that of the atom at its site's listed position, with a row for each direction of the field.", "The listed frequencies are harmonic, at Γ and transverse, with each degenerate set given once. Stability away from Γ wasn't calculated.", "The static permittivity is for a cell that keeps its shape, so it leaves out any part from a piezoelectric strain.", "The remaining notes are on the crystal's structure and ground state.", "The gap in r²SCAN is typically 20 to 30% too narrow, by our tests."], "caution": "Some of these results are doubtful; see the notes after them.", "values": {"static_permittivity": 12.9, "electronic_permittivity": 10.4, "ionic_permittivity": 2.53, "refractive_index": 3.23, "principal_refractive_indices": [3.207, 3.233, 3.242], "birefringence": 0.034, "reflectance_below_the_gap": 0.278, "electronic_polarisability_Å3_per_formula_unit": 16.3, "static_permittivity_tensor": [[13.1, 0, 0], [0, 13.2, 0], [0, 0, 12.6]], "electronic_permittivity_tensor": [[10.5, 0, 0], [0, 10.5, 0], [0, 0, 10.3]], "born_charges_e": [{"site": "Cd", "mean": 2.1, "tensor": [[2.26, -0.02, 0], [-0.04, 2.26, 0], [0, 0, 1.77]]}, {"site": "Si", "mean": 2.19, "tensor": [[2.11, 0.24, 0], [-0.05, 2.14, 0], [0, 0, 2.3]]}, {"site": "As", "mean": -1.96, "tensor": [[-1.92, 0, 0], [0, -2.02, -0.24], [0, -0.14, -1.93]]}, {"site": "P", "mean": -2.32, "tensor": [[-2.46, 0, -0.4], [0, -2.38, 0], [-0.25, 0, -2.13]]}], "infrared_active_frequencies_cm-1": [59, 61, 94, 121, 144, 200, 201, 201, 227, 266, 274, 293, 387, 388, 439, 439, 461], "permittivity_that_each_adds": [0.04, 0.02, 0.14, 0.23, 0.37, 0.13, 0.15, 0.04, 0.11, 0.13, 0.05, 0.19, 0.08, 0.06, 0.26, 0.28, 0.26], "other_optical_frequencies_cm-1": [82, 208, 312, 411], "highest_polar_longitudinal_frequency_cm-1": 479}, "structure": {"cell": {"a": 5.765, "b": 5.845, "c": 10.705}, "sites": [["Cd", "4c", 0, 0.25, 0.1172], ["Si", "4c", 0, 0.25, 0.6209], ["As", "4a", 0.2882, 0, 0.25], ["P", "4b", 0.25, 0.5486, 0]], "relaxed_in": "r²SCAN", "starting_structure": "a calculated one, made by putting other elements into a structure from the Materials Project or the Crystallography Open Database and relaxing it with the learned potential PET-OMat"}, "ground_state": {"method": "r²SCAN", "program": "dft", "energy_above_hull_meV_per_atom": 6, "magnetic_order": "none"}, "notes_on_the_results": {"notes": ["The k-mesh may be coarse for the vibrations. It wasn't refined further, since a small error in their forces would change the static permittivity by under 4%.", "The least direct gap is only 1.49 eV in r²SCAN, whose gaps are usually too narrow, so the electronic permittivity and the figures that follow from it may be too large. In our tests r²SCAN's ε∞ was 7% above measurement in GaAs, but 29% in Cu₂O, whose band edge has d states.", "Of the 2.53 that the ions add to the mean permittivity, 0.37 comes from the vibration at 144 cm⁻¹ (kinetic energy 47% Cd, 23% Si and 21% P), 0.28 from that at 439 cm⁻¹ (65% Si and 34% P) and 0.26 from that at 461 cm⁻¹ (51% Si and 49% P). The lowest vibration that adds 0.1 or more is at 94 cm⁻¹ (41% Cd, 29% As and 22% Si), and adds 0.14. The polar vibrations' mean frequency, weighted by what each adds and taken over inverse squares, is 190 cm⁻¹. That leaves out those under 94 cm⁻¹, which together add only 0.06.", "The lowest optical vibration's kinetic energy is 72% Cd and 18% As, and the highest one's 51% Si and 49% P."]}, "run_times": {"this_property": ["r²SCAN DFPT Γ-point phonons, permittivity and Born charges with their ground state (8 atoms, 128 k-points, 960-point non-uniform k-mesh for the field's response in a reduced basis): 6.5 min on 16 vCPUs (AMD EPYC)."]}}